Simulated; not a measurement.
{"formula": "ZrTiAg2Ge4", "space_group": "P4mm", "property": "relaxed structure and formation energy", "method": {"name": "r²SCAN", "program": "dft", "known_error": "On alloys and other crystals with few anions or none in our tests, it missed measured formation enthalpies by 0.05 eV per atom and volumes by 1.5% on average. Its competing phases and elements may have used any of our builds. Put on one zero, their energies agreed within 0.13 meV per atom in nine of ten, but about one magnetic run in fifty ended in another state."}, "notes": ["A learned potential took the relaxation's first steps, and DFT finished it. No distortion of lower symmetry was looked for, except any that an order of spins or orbitals brings, so the crystal may be unstable against one.", "The hull is built from a list of measured and predicted phases of these elements, in the same method. Most of those were relaxed by a learned potential and then loosely by DFT, which in a few left the potential's cell as it was.", "In our tests the cohesive energies of 22 transition metals missed by 0.4 eV per atom on average, and a compound carries its elements' errors in proportion.", "The states at the Fermi level are averaged over about 0.1 eV.", "A label such as Ge1 counts that element's sites, in the structure's order.", "Our list of phases has no other structure of this formula, so none was compared."], "values": {"formation_energy_eV_per_atom": -0.288, "energy_above_hull_meV_per_atom": 125, "cohesive_energy_eV_per_atom": 4.24, "band_gap_eV": 0.0, "states_at_fermi_level_per_eV_per_atom": 0.41, "unenhanced_sommerfeld_coefficient_mJ_per_K2_per_mol_of_atoms": 0.96, "density_g_per_cm3": 7.74, "volume_Å3_per_atom": 17.31, "magnetic_order": "none", "dimensions_of_bonding": 3, "is_polar": true, "nearest_neighbours_Å": {"Ag–Ag": 2.7, "Ge–Ge": 2.7, "Ag–Ge": 2.74, "Ti–Ge": 2.77, "Zr–Ge": 2.8}, "neighbours": {"Zr": "8 Ge (4 at 2.80 and 4 at 2.91 Å) and 4 Ag at 3.32 Å [distorted cuboctahedron]", "Ti": "8 Ge (4 at 2.77 and 4 at 2.78 Å) and 4 Ag at 3.20 Å [distorted cuboctahedron]", "Ag": "4 Ag at 2.70 Å, 4 Ge (2 at 2.74 and 2 at 2.76 Å), 2 Ti at 3.20 Å and 2 Zr at 3.32 Å [distorted cuboctahedron]", "Ge1": "4 Ag at 2.74 Å and 4 Ti at 2.77 Å", "Ge2": "4 Ag at 2.76 Å and 4 Zr at 2.80 Å", "Ge3": "4 Ge at 2.70 Å, 2 Ti at 2.78 Å and 2 Zr at 2.91 Å"}, "shortest_distances_of_other_pairs_Å": {"Zr–Zr": 3.82, "Ti–Ti": 3.82}, "lowest_mixture_of_other_formulas": [{"formula": "Zr2Ti3Ge4", "space_group": "P2_1/c", "share_of_atoms": 0.375, "formation_energy_eV_per_atom": -0.891, "structure_is_from": "Alexandria"}, {"formula": "Ag", "share_of_atoms": 0.25}, {"formula": "Ge", "share_of_atoms": 0.25}, {"formula": "ZrGe2", "space_group": "Cmcm", "share_of_atoms": 0.125, "formation_energy_eV_per_atom": -0.625, "structure_is_from": "the Materials Project"}], "energy_above_that_mixture_meV_per_atom": 125}, "structure": {"cell": {"a": 3.821, "c": 9.485}, "sites": [["Zr", "1a", 0, 0, 0], ["Ti", "1b", 0.5, 0.5, 0.4433], ["Ag", "2c", 0.5, 0, 0.7142], ["Ge", "1a", 0, 0, 0.507], ["Ge", "1b", 0.5, 0.5, 0.9239], ["Ge", "2c", 0.5, 0, 0.2311]], "relaxed_in": "r²SCAN", "before_relaxation": {"source": "a calculated one from the Open Quantum Materials Database", "space_group": "P4mm", "cell": {"a": 3.87, "c": 9.466}, "sites": [["Zr", "1a", 0, 0, 0], ["Ti", "1b", 0.5, 0.5, 0.4449], ["Ag", "2c", 0.5, 0, 0.7141], ["Ge", "1a", 0, 0, 0.5044], ["Ge", "1b", 0.5, 0.5, 0.9262], ["Ge", "2c", 0.5, 0, 0.2325]]}}, "notes_on_the_results": {"notes": ["The formation energy is relative to ω-Zr (lower in r²SCAN than its usual form), ω-Ti (lower in r²SCAN than its usual form), fcc Ag and diamond Ge.", "No lower state came from starting with parallel or opposed spins."]}, "run_times": {"relaxation_and_ground_state": ["The learned potential PET-MAD, first guess at the structure, which DFT may not use (8 atoms): 9 s on 4 vCPUs (AMD EPYC).", "r²SCAN single point, 8 runs: from 16 s (8 atoms, 256 k-points, light settings) to 84 s (16 atoms, 128 k-points, spin-polarised, light settings) on 4 vCPUs (Intel Xeon), summing to 5.2 min.", "r²SCAN single point (16 atoms, 128 k-points, spin-polarised, light settings): 19 s on 16 vCPUs (Intel Xeon).", "r²SCAN relaxation (8 atoms, 294 k-points, 5 steps): 38 s on 4 vCPUs (Intel Xeon).", "r²SCAN relaxation (8 atoms, 648 k-points, 4 steps): 15 s on 16 vCPUs (Intel Xeon).", "r²SCAN single point with band energies (8 atoms, 300 k-points, bands at 160 k-points): 58 s on 4 vCPUs (Intel Xeon).", "Together these used 37 vCPU-minutes."]}}